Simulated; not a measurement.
{"formula": "Hf2FeRh", "space_group": "P4/mmm", "property": "orbital make-up of the electronic states", "method": {"name": "r²SCAN, with Löwdin's projections of the states", "program": "our DFT code", "known_error": "In our tests on 61 crystals, our DFT code and VASP agreed within 0.05 eV on a centre and 1 point on a share nine times in ten, but another choice of orbitals often changes a share by 10 to 60% of itself, and typically moves a centre by 0.1 eV, or by 0.3 for an early metal's d and 0.7 for a metal's p."}, "notes": ["Our DFT code projects the states on free atoms' orbitals, made orthogonal by Löwdin's method, and our own script averages over energy, so counts and shares are approximate.", "A shell's centre is the mean energy of the middle 80% of its filled states, over all its element's atoms, and its marks are the means around their 10% and 90% points. Its count includes its share of the bonds, so a formally empty shell has one too.", "Energies are from the Fermi level, and states are counted down to −12 eV, or −17 for Hf 5d. A shell may have gaps between its marks, so its centre is a mean and needn't be a level. Weight in a distant band can pull a mark far out, and the centre too.", "Densities of states are of both spins, and are converged to about 5%, except beside narrow peaks and in dips. Those at the Fermi level are averaged over about 0.1 eV, so beside a steep edge they take in its tail.", "The rest of the states lies in shells that aren't named, such as most elements' outer s, or in no orbital, as between the atoms. Most metals' empty p shells aren't projected on, so their neighbours' counts and shares take in part of that weight.", "These states are calculated without spin–orbit coupling, which would split Hf 5d.", "The remaining notes are on the crystal's structure and ground state.", "r²SCAN puts the magnetic metals Cr, Fe and Co too low in energy beside many of their compounds, so one that has been made can seem unstable, most of all where that element is among its competing phases.", "r²SCAN can give a metal moments that are too large, or that the real one lacks, and can choose the wrong order."], "caution": "The crystal's structure or ground state is in some doubt; see the notes after the results.", "values": {"filled_shells": {"Hf 5d": {"electrons_per_atom": 3.0, "centre_eV": -2.78, "lower_mark_eV": -4.8, "upper_mark_eV": -0.8}, "Fe 3d": {"electrons_per_atom": 6.9, "centre_eV": -1.81, "lower_mark_eV": -3.3, "upper_mark_eV": -0.7}, "Rh 4d": {"electrons_per_atom": 8.3, "centre_eV": -3.4, "lower_mark_eV": -4.7, "upper_mark_eV": -1.7}}, "states_at_the_fermi_level_per_eV_per_atom": 0.52, "mean_states_per_eV_per_atom_in_ranges_from_the_fermi_level": {"−1.5 to 0 eV": 0.79, "−0.3 to 0 eV": 0.44, "0 to 0.3 eV": 0.61, "0 to 1.5 eV": 0.8}, "shares_at_the_fermi_level_percent": {"Hf 5d": 40, "Rh 4d": 23, "Fe 3d": 19, "the rest": 18}, "states_at_the_fermi_level_per_eV_per_atom_of_its_element": {"Hf 5d": 0.42, "Fe 3d": 0.39, "Rh 4d": 0.49}}, "structure": {"cell": {"a": 3.195, "c": 6.44}, "sites": [["Hf", "2g", 0, 0, 0.2395], ["Fe", "1c", 0.5, 0.5, 0], ["Rh", "1d", 0.5, 0.5, 0.5]], "relaxed_in": "r²SCAN", "starting_structure": "a calculated one from the Alexandria database"}, "ground_state": {"method": "r²SCAN", "program": "our DFT code", "energy_above_hull_meV_per_atom": 14, "magnetic_order": "ferromagnetic"}, "notes_on_the_results": {"notes": ["Within 1.5 eV of the Fermi level the density of states, per eV and atom and averaged over about 0.1 eV, is highest (1.53) at the lower end of that range. Within 1.5 eV of the Fermi level it is lowest (0.43) at −0.25 eV.", "The remaining notes are on the crystal's structure and ground state.", "Learned potentials relaxed some other structures of this formula and put them higher, and DFT didn't calculate them, so one may still be lower."]}, "run_times": {"this_property": ["Our DFT code, r²SCAN single point with density of states (4 atoms, 726 k-points, 4,410-point k-mesh for the density of states, spin-polarised): 70 s on 4 vCPUs (AMD EPYC)."]}}